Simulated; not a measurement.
{"material": "amorphous Ni₈₁Zr₁₉", "nominal_atomic_percent": {"Ni": 81.0, "Zr": 19.0}, "how_its_cells_were_made": "The learned potential PET-MAD-S 1.6 cooled 6 melts of about 100 atoms (starting temperature 1700 to 1900 K) at 13 to 15 K/ps, with its pressure corrected to DFT's, to 45% of their starting temperature, and then to 300 K in a few ps. VASP, in r²SCAN at one k-point, with collinear spin from a ferromagnetic start, then relaxed each glass's atoms and volume at 0 K. So fast a quench leaves more disorder than a real glass has, and the composition may really crystallise or unmix.", "cell": "Number 4 of 6. One cell's values scatter about the glass's.", "atoms_in_the_cell": {"Ni": 81, "Zr": 19}, "structure": {"method": "A learned potential's quench, relaxed in r²SCAN by VASP.", "cubic_cell_side_angstrom": 10.782, "positions_angstrom": {"Ni": [[10.69, 9.54, 7.71], [1.1, 5.99, 2.06], [2.65, 9.96, 0.36], [2.94, 0.86, 2.15], [5.07, 7.38, 4.02], [0.44, 6.37, 4.56], [4.06, 1.0, 4.31], [6.04, 8.02, 1.81], [9.33, 3.42, 3.4], [7.89, 2.29, 9.3], [10.28, 5.2, 7.57], [5.38, 2.67, 9.73], [2.1, 4.5, 5.56], [8.14, 8.25, 10.15], [0.15, 0.31, 5.49], [1.24, 9.85, 2.26], [4.77, 9.48, 5.34], [6.2, 9.67, 0.09], [8.38, 8.7, 7.84], [2.42, 1.71, 0.09], [10.67, 7.94, 2.47], [1.51, 10.72, 9.31], [9.89, 6.71, 0.53], [3.21, 5.73, 0.96], [2.04, 7.9, 3.28], [7.34, 4.36, 2.77], [5.09, 5.12, 10.44], [6.3, 2.38, 7.35], [9.11, 7.75, 4.23], [7.52, 1.92, 2.67], [4.54, 4.22, 8.14], [1.84, 3.69, 1.47], [6.67, 10.2, 6.94], [6.77, 1.19, 0.36], [5.31, 1.0, 2.29], [0.66, 2.99, 10.25], [0.71, 4.24, 3.53], [7.27, 6.66, 3.31], [8.76, 10.53, 0.62], [1.97, 7.82, 0.92], [7.02, 10.31, 2.17], [5.47, 3.02, 3.55], [8.12, 6.24, 8.04], [7.38, 3.11, 5.13], [10.32, 4.4, 1.24], [4.09, 8.08, 7.54], [0.45, 0.72, 0.82], [5.81, 0.55, 8.88], [4.48, 0.61, 0.08], [5.41, 5.69, 2.06], [5.86, 5.16, 4.49], [3.3, 6.06, 8.73], [8.87, 9.7, 5.65], [7.02, 8.93, 4.02], [1.77, 4.05, 7.89], [9.46, 5.84, 2.79], [9.07, 1.46, 4.56], [3.04, 7.89, 5.28], [0.47, 8.74, 5.05], [6.86, 4.41, 9.03], [1.98, 8.27, 9.13], [6.12, 8.77, 8.74], [10.05, 0.79, 9.48], [2.87, 3.01, 3.67], [9.74, 7.43, 6.46], [9.24, 4.69, 9.78], [10.13, 7.27, 8.86], [6.42, 4.89, 6.74], [2.99, 3.92, 10.01], [0.72, 1.23, 7.59], [10.2, 2.96, 8.42], [7.92, 10.5, 9.23], [6.87, 3.59, 0.6], [3.9, 9.96, 9.0], [2.27, 10.25, 4.32], [2.27, 1.65, 5.77], [8.4, 8.26, 1.82], [4.22, 5.97, 6.3], [8.38, 3.74, 7.29], [4.61, 0.66, 6.71], [5.71, 6.44, 8.48]], "Zr": [[1.49, 6.77, 6.94], [8.66, 5.36, 5.23], [4.15, 9.42, 2.66], [8.76, 1.0, 7.15], [4.37, 3.18, 1.32], [6.54, 0.62, 4.71], [6.55, 7.61, 6.19], [1.07, 5.67, 10.05], [4.34, 7.74, 10.49], [0.02, 3.14, 5.89], [2.33, 9.93, 6.83], [0.8, 1.67, 3.23], [9.19, 2.34, 0.75], [4.44, 3.25, 5.81], [10.68, 9.09, 10.64], [3.2, 1.83, 8.48], [9.48, 10.19, 3.12], [7.45, 6.05, 0.4], [3.26, 5.59, 3.58]]}}, "density": {"method": "The volume that VASP's r²SCAN gave after the learned potential's quench.", "known_error": "Against 31 measured amorphous metals it was 3% high on average, and its root-mean-square error in a change was 9%.", "g_per_cm3": 8.59}}